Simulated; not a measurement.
{"formula": "Ba5Ru3O12", "space_group": "Pnma", "property": "electronic permittivity and Born charges", "method": {"name": "HSE06 perturbation theory, with the ions held, on the structure from r²SCAN, in its magnetic order", "program": "dft", "known_error": "In our tests of HSE06 on 15 magnetic insulators, beside four in which it gave no value or didn't finish, the electronic permittivity was typically 6% from the measured one, and no crystal's mean error was much over 10%, except in two compounds of Eu, whose values were 20 and 51% too high, but no tested crystal had a moment on a 4d or 5d metal."}, "notes": ["The indices and the reflectance, at normal incidence, hold well below the gap and above the vibrations, and the polarisability is by Clausius and Mossotti's relation. A single permittivity is a mean over directions, and the single index and the reflectance follow from the mean electronic permittivity. The principal indices are listed lowest first, and the birefringence is their spread.", "Tensors have x along a and y in the plane of a and b, and a Born tensor is that of the atom at its site's listed position, with a row for each direction of the field. An element's sites are numbered in the structure's order.", "The structure's stability wasn't tested in HSE06.", "The remaining notes are on the crystal's structure and ground state.", "r²SCAN can choose the wrong magnetic order, or give one to a crystal that really has none."], "caution": "Some of these results are doubtful; see the notes after them.", "values": {"electronic_permittivity": 4.51, "refractive_index": 2.12, "principal_refractive_indices": [2.035, 2.064, 2.266], "birefringence": 0.232, "reflectance_below_the_gap": 0.129, "electronic_polarisability_Å3_per_formula_unit": 40.9, "electronic_permittivity_tensor": [[4.26, 0, 0], [0, 4.14, 0], [0, 0, 5.14]], "born_charges_e": [{"site": "Ba1", "mean": 2.74, "tensor": [[3.12, 0, 0.44], [0, 3.08, 0], [0.44, 0, 2.03]]}, {"site": "Ba2", "mean": 3.11, "tensor": [[3.53, 0, -0.35], [0, 2.14, 0], [-0.39, 0, 3.66]]}, {"site": "Ba3", "mean": 3.08, "tensor": [[3.11, 0, -0.03], [0, 2.84, 0], [-0.28, 0, 3.28]]}, {"site": "Ba4", "mean": 2.95, "tensor": [[1.58, 0, 0.3], [0, 3.41, 0], [0.99, 0, 3.86]]}, {"site": "Ba5", "mean": 2.77, "tensor": [[3.39, 0, 0.31], [0, 3.22, 0], [-0.32, 0, 1.69]]}, {"site": "Ru1", "mean": 4.34, "tensor": [[4.09, 0, -0.2], [0, 4.13, 0], [0.56, 0, 4.81]]}, {"site": "Ru2", "mean": 3.07, "tensor": [[2.11, 0, 0.44], [0, 2.58, 0], [0.85, 0, 4.51]]}, {"site": "Ru3", "mean": 4.41, "tensor": [[4.08, 0, -0.16], [0, 3.63, 0], [0.38, 0, 5.53]]}, {"site": "O1", "mean": -2.19, "tensor": [[-2.86, 0, 0.17], [0, -1.26, 0], [-0.36, 0, -2.46]]}, {"site": "O2", "mean": -2.58, "tensor": [[-2.1, 0, 1.35], [0, -1.4, 0], [1.58, 0, -4.25]]}, {"site": "O3", "mean": -2.3, "tensor": [[-2.46, 0, 0.92], [0, -1.38, 0], [0.45, 0, -3.07]]}, {"site": "O4", "mean": -2.02, "tensor": [[-2.56, 0, 0.33], [0, -1.27, 0], [0.04, 0, -2.24]]}, {"site": "O5", "mean": -2.2, "tensor": [[-2.09, -0.71, 0.35], [-0.53, -2.43, 0.59], [0.52, 0.61, -2.08]]}, {"site": "O6", "mean": -2.3, "tensor": [[-2.18, -0.96, -0.41], [-1.17, -2.8, -0.93], [-0.72, -0.94, -1.91]]}, {"site": "O7", "mean": -2.15, "tensor": [[-1.59, -0.35, 0.11], [-0.38, -2.32, -0.32], [0.31, -0.49, -2.52]]}, {"site": "O8", "mean": -2.04, "tensor": [[-1.65, 0.36, 0.03], [0.42, -2.3, 0.33], [0.24, 0.26, -2.17]]}]}, "structure": {"cell": {"a": 10.93, "b": 5.883, "c": 19.743}, "sites": [["Ba", "4c", 0.0255, 0.25, 0.0734], ["Ba", "4c", 0.0447, 0.25, 0.6763], ["Ba", "4c", 0.1841, 0.25, 0.8694], ["Ba", "4c", 0.1986, 0.25, 0.2453], ["Ba", "4c", 0.3873, 0.25, 0.0301], ["Ru", "4c", 0.1938, 0.25, 0.4301], ["Ru", "4c", 0.2838, 0.25, 0.5573], ["Ru", "4c", 0.3784, 0.25, 0.6727], ["O", "4c", 0.1086, 0.25, 0.5231], ["O", "4c", 0.2815, 0.25, 0.7522], ["O", "4c", 0.3089, 0.25, 0.3597], ["O", "4c", 0.4637, 0.25, 0.5802], ["O", "8d", 0.0177, 0.5205, 0.205], ["O", "8d", 0.0965, 0.0164, 0.3954], ["O", "8d", 0.1924, 0.5258, 0.9836], ["O", "8d", 0.2429, 0.5158, 0.1295]], "relaxed_in": "r²SCAN", "starting_structure": "a guess, made by putting other elements into another crystal's structure, and relaxing or resizing it with learned potentials"}, "ground_state": {"method": "r²SCAN", "program": "dft", "energy_above_hull_meV_per_atom": 0, "magnetic_order": "antiferromagnetic"}, "notes_on_the_results": {"notes": ["Where the gap without exact exchange is narrow or closed, as it is here, HSE06's electronic permittivity can be far off.", "The remaining notes are on the crystal's structure and ground state.", "Without a U, the gap in r²SCAN of a compound with moments on an open d shell can be several times too narrow.", "The ground state leaves out spin–orbit coupling, which is strong on Ru, and can change or remove the moments, and with them the order and any gap."]}, "run_times": {"this_property": ["HSE06 single point (80 atoms, 8 k-points, spin-polarised): 4.4 min on 16 vCPUs (AMD EPYC).", "HSE06 DFPT permittivity and Born charges with their ground state (80 atoms, 8 k-points, further k-points of its own for the field's response, spin-polarised): 73 min on 32 vCPUs (Intel Xeon).", "Together these used 40 vCPU-hours."]}}